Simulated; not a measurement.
{"formula": "Mg2ZnO3", "space_group": "P-3m1", "property": "point defect", "of": {"defect": "Li on Mg's site"}, "method": {"name": "HSE06 supercell at one k-point, with the atoms held where r²SCAN left them after a search in PBEsol, and corrected for its size", "program": "VASP 6.6.1, with our DFT code for the band gap and the permittivities, and pydefect 0.10.1 for the correction", "known_error": "Only two deep acceptors' levels were checked, which were 0.06 and 0.13 eV deeper than measured; it binds localised holes less deeply than our study in r²SCAN, by up to 2 eV in the widest gaps."}, "notes": ["Charges from +1 to −1 were calculated, in a supercell of 96 atoms whose images lie 10.4 Å apart. There, at one mean-value k-point, away from Γ, VASP relaxed nine defect structures with PBEsol, and then, with r²SCAN, the best at each charge that the defect held. A relaxation stops, often at its first step in the second functional, once it is predicted to gain under 4 meV more in the first or 8 meV in the second, and that gain is counted. One that runs out of steps may have up to 50 meV left. The size correction (after Kumagai and Oba) uses a static permittivity of 12.3 to 14.2 by axis.", "Only the nearest neighbours are listed, so longer bonds may be left out.", "The remaining notes are on the crystal's structure and ground state.", "The gap in r²SCAN is typically 20 to 30% too narrow, by our tests."], "caution": "Some of these results are doubtful; see the notes after them.", "values": {"host_band_gap_eV": 4.97, "stable_charges": [0, -1], "further_charges_may_be_stable": true, "transition_levels": [{"charges": "0/-1", "above_valence_band_eV": null, "below_conduction_band_eV": null}]}, "structure": {"cell": {"a": 2.991, "c": 7.307}, "sites": [["Mg", "2d", "1/3", "2/3", 0.3341], ["Zn", "1a", 0, 0, 0], ["O", "1b", 0, 0, 0.5], ["O", "2d", "1/3", "2/3", 0.8283]], "relaxed_in": "r²SCAN", "starting_structure": "a calculated one from the Materials Project"}, "ground_state": {"method": "r²SCAN", "program": "our DFT code", "energy_above_hull_meV_per_atom": 34, "magnetic_order": "none"}, "notes_on_the_results": {"notes": ["VASP then ran HSE06 on two of the defect's structures and on the perfect cell, with the atoms held. Those are the states that were stable in r²SCAN or might become so, and the hybrid hasn't tested any other charge. The valence-band top is the perfect cell's highest level, moved by r²SCAN's step from its k-point to the true top, and the gap of 5.0 eV is HSE06's by our DFT code.", "As the Fermi level rises through the gap, the defect's charge goes from 0 to −1. (0/−1) isn't settled: at a charge of 0, the study in r²SCAN, with self-interaction taken out, traps its hole, and the hybrid binds it less than that study does, and by under 0.6 eV if at all, on a structure from that study. It isn't known whether the defect can turn positive.", "Counting from the valence-band top, the study from r²SCAN's energies, in the same gap, has (0/−1) at 1.00 eV. That study's energy at a charge of 0 isn't plain r²SCAN's, whose self-interaction tends to spread a carrier. The trapped hole's energy is taken from its orbital, as calculated in the same structure without that carrier.", "At a charge of −1, it has 6 O at 2.15 to 2.18 Å, where Mg had 6 O at 2.10 Å.", "With self-interaction taken out, the study in r²SCAN traps a hole 1.00 eV from the valence-band top, at a charge of 0. Methods can differ by half an eV or more on such a carrier, even on one structure.", "These further numbers aren't settled. A state at a charge of 0 isn't counted, since a carrier is bound less than in r²SCAN with its self-interaction taken out. If it is counted, then by HSE06's own states, at 0 and −1, (0/−1) lies 0.32 eV above the valence-band top. The energy of so spread a hole depends on the cell. At its one k-point, the perfect crystal's highest filled level lies 0.10 eV below the valence-band top, and the hole gains up to 0.14 eV by exchange with itself.", "No starting structure put a second hole into the first one's distortion, so a state with two may lie lower than any here, which would deepen its level or add one.", "HSE06 often makes so wide a gap too narrow, by a few tenths of an eV or, in the widest, by over 2 eV, so levels may lie further from one edge or both than is given, and one just inside the true gap may be missed.", "The remaining notes are on the crystal's structure and ground state.", "Learned potentials relaxed some other structures of this formula and put them higher, and DFT didn't calculate them, so one may still be lower."]}, "run_times": {"this_property": ["Our DFT code, r²SCAN single point (6 atoms, 243 k-points): 3 s on 4 vCPUs (AMD EPYC 9R45).", "Our DFT code, HSE06 single point with band energies (6 atoms, 147 k-points, bands at 3 k-points): 15 s on 16 vCPUs (AMD EPYC).", "Our DFT code, r²SCAN single point with band energies (6 atoms, 400 k-points, bands at 4 k-points): 3 s on 4 vCPUs (AMD EPYC 9R45).", "Our DFT code, r²SCAN DFPT Γ-point phonons, permittivity and Born charges with their ground state (6 atoms, 243 k-points, further k-points of its own for the field's response): 12 s on 4 vCPUs (AMD EPYC 9R45).", "pydefect, finite-size charge corrections, 13 runs: 2 to 3 s each on 4 vCPUs (AMD EPYC), summing to 30 s.", "Its runs, timed or not, include those on the perfect crystal, and the semilocal search for the defect's structures."]}}